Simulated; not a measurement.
{"formula": "Lu(OH)2Cl", "space_group": "Pnma", "property": "band gap under pressure", "method": {"name": "r²SCAN+rVV10, from cells of slightly less and more volume with the shape and atoms relaxed, at 0 K", "program": "dft", "known_error": "In our tests of r²SCAN on nine mostly stiff crystals without moments, the gap's dE/d ln V was on average 1.0 eV from the measured one and its dE/dP 7 meV per GPa, though a soft crystal's error per GPa can be many times that."}, "notes": ["Its molecules, chains or layers are only weakly bound to one another, so the modulus, and any slope per GPa, is rough.", "The remaining notes are on the crystal's structure and ground state.", "The gap in r²SCAN+rVV10 is typically 20 to 30% too narrow, by our tests."], "caution": "Some of these results are doubtful; see the notes after them.", "values": {"gap_slope_with_pressure_meV_per_GPa": -5.7, "gap_slope_with_log_volume_eV": 0.35, "least_direct_gap_slope_with_log_volume_eV": 0.35, "hydrostatic_bulk_modulus_GPa": 62.1}, "structure": {"cell": {"a": 12.556, "b": 3.493, "c": 6.138}, "sites": [["Lu", "4c", 0.0537, 0.25, 0.2498], ["O", "4c", 0.0468, 0.25, 0.6306], ["O", "4c", 0.4197, 0.25, 0.5002], ["H", "4c", 0.1181, 0.25, 0.6919], ["H", "4c", 0.3465, 0.25, 0.4508], ["Cl", "4c", 0.2875, 0.25, 0.8877]], "relaxed_in": "r²SCAN+rVV10", "starting_structure": "a measured one from the Crystallography Open Database"}, "ground_state": {"method": "r²SCAN+rVV10", "program": "dft", "energy_above_hull_meV_per_atom": 0, "band_gap_eV": 5.36, "magnetic_order": "none"}, "notes_on_the_results": {"notes": ["With 2% less and more volume (steps of 0.02 in ln V), and the shape and atoms relaxed, the pressure changes by +1.32 and −1.16 GPa, which is a bulk modulus of 62.1 GPa. Each 1% of volume changes a by 0.50%, b by 0.12% and c by 0.38%.", "The r²SCAN+rVV10 gap changes by −6 meV when squeezed and by +8 meV when stretched, so dE/d ln V is 0.35 eV and dE/dP is −5.7 meV per GPa.", "The gap stays direct, so the least direct gap has nearly the same slope.", "A slope of under 1 eV in the volume is within the method's error, so even its sign is unsure."]}, "run_times": {"this_property": ["r²SCAN+rVV10 relaxation in a fixed cell, 6 runs (24 atoms, 162 k-points): from 12 s (1 step) to 30 s (5 steps) on 16 vCPUs (AMD EPYC), summing to 2.1 min.", "r²SCAN+rVV10 single point with band energies, 3 runs (24 atoms, 36 k-points): from 7 s (bands at 22 k-points) to 13 s (bands at 36 k-points) on 16 vCPUs (AMD EPYC), summing to 28 s.", "Together these used 41 vCPU-minutes."]}}